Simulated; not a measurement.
{"layers_of": "NH3", "formula": "H3N", "series": "Only the coverage changes.", "face": "θ-CuAl₂(001)", "about": "Part of a network of reactions for the thermal atomic layer deposition of CuAl2 on itself. The slab was cut from the crystal at rev-vdW-DF2's lattice (a = 6.044, c = 4.870 Å), and is 7.1 Å thick, with its lowest 55% of atoms held and Al outermost. In rev-vdW-DF2 it had the lowest surface energy of 29 endings of 9 low-index faces that aren't polar, each in its smallest cell, at chemical potentials midway between those of the film's equilibria with its two neighbouring solids. In rev-vdW-DF2's tests of this slab with Cl, CO and an adatom, a finer k-mesh than the energies' moved an energy of adsorption by up to 0.07 eV (5.8%), a wider cell (where the site was the same) by 0.02 eV (1.8%), and more held layers by 0.10 eV (8.0%), where the percentages are of those energies' mean size. The film is taken to be this form of the crystal, though it may grow in another, or be amorphous.", "method": "Plane-wave PAW DFT in our DFT code. rev-vdW-DF2 made the structures and vibrations, from starts that learned potentials proposed, and r²SCAN+rVV10, optB88-vdW and RPBE are single points on those structures. optB88-vdW is close kin to rev-vdW-DF2, so their agreement shows little. RPBE has no dispersion, so it binds large fragments too weakly, to the slab and to each other. A star marks what is adsorbed. Energies are electronic, with no zero-point energy unless they say so. PET-MAD ran with D3 dispersion. The slab is Al64Cu24, with its lowest 48 atoms held, in a cell of 1.46 nm² by 22.5 Å, with a dipole correction. Its k-mesh is 3×3 for structures and 3×3 for energies, which are extrapolated from a Gaussian smearing of 0.2 eV. Each energy had a search for lower electronic states. rev-vdW-DF2's also tested for a magnet, and the other methods have spin only where it found one. Each layer is the lowest that was found with every copy whole and touching the slab, and with no atom of the slab over about 1.8 Å from its site. It has to repeat with the cell, so an order that doesn't fit is missed. Copies may not come within bonding distance, of about 1.25 single bonds, except by metal, Si or B atoms, or as bare P. Nothing here tests a layer against breaking up, or against a compound of the film.", "known_errors": ["Against 9 binding energies of H, O and small molecules on Ru, Rh and Ir, derived from measurements, the mean absolute error was 0.33 eV (29% of the mean size) in rev-vdW-DF2, 0.49 (43%) in r²SCAN+rVV10, 0.33 (29%) in optB88-vdW and 0.29 (25%) in RPBE. In rev-vdW-DF2, all of them were too strong. RPBE's error is mostly that of NH₃ and two alkanes, which it binds too weakly or not at all. In rev-vdW-DF2, 7 differences between them of over 0.2 eV (0.61 on average) were 25% off, and 100% had the right sign. So rev-vdW-DF2 missed our pass mark (0.2 eV and 25%, with differences under 50% off and 85% right in sign). Trends between faces are barely tested. No measured case had a halogen, a precursor or a large ligand, or was on Mo or a compound.", "Against the 7 densest layers seen in vacuum on Ru and Rh, the mean absolute error was 0.10 of a layer (17% of the mean size) in rev-vdW-DF2, 0.14 (23%) in r²SCAN+rVV10, 0.10 (17%) in optB88-vdW and 0.08 (14%) in RPBE. Ours end where one more molecule binds by under 30 kT, partly at assumed temperatures, and Cl's and Br's were 56% and 31% too dense in rev-vdW-DF2, though slow sticking may limit the measured ones. Against 2 measured falls of binding with coverage on Ru, the mean absolute error was 0.18 eV (41% of the mean size) in rev-vdW-DF2, 0.15 (34%) in r²SCAN+rVV10, 0.18 (40%) in optB88-vdW and 0.07 (16%) in RPBE. So rev-vdW-DF2 met our pass mark (20% in the layers, and 0.2 eV and 50% in the falls). No measured case was of a large ligand, or on Mo or a compound.", "For 42 random fragments and faces, a search twice as long from another seed differed by 0.010 eV a copy on average over 216 counts (4% of their mean change with coverage), and 0.24 at worst, where no atom of the slab had moved by over 0.8 Å. Where one had, it was 0.037 eV a copy on average over 69 counts (11% of their mean change with coverage), and 0.23 at worst.", "In 54 random cases with no spin in the narrower cells, VASP's r²SCAN+rVV10 gave the changes in a copy's mean energy with coverage within 0.011 eV of this program's on average (2.4% of their mean size), and 0.05 eV at worst."], "search": "At each count the learned potential PET-MAD began 64 to 96 relaxations, of ordered and random arrangements and of changes to the lowest. Another learned potential also ranked the lowest, with short anneals. DFT relaxed up to 4 of each count, and a lower one may exist.", "reaction": "NH3(g) → NH3*", "how_to_read": "A further copy's energy is the mean for those added since the row before. Structures have z from the clean slab's highest atom, and leave out H. Distances between copies leave out H. Only the last listed copy vibrates, with everything else still, and it needn't be a typical one.", "clean_face_in_rev-vdW-DF2": {"sides_Å": [[12.09, 0.0], [0.0, 12.09]], "repeats_of_its_smallest_cell": 4, "work_function_eV": 4.06, "highest_atoms_Å": "Al 0.95 2.08 -2.29; Al 0.95 8.12 -2.29; Al 6.99 2.08 -2.29; Al 6.99 8.12 -2.29; Al 2.08 5.10 -2.29; Al 2.08 11.14 -2.29; Al 8.12 5.10 -2.29; Al 8.12 11.14 -2.29; Al 3.97 0.94 -2.29; Al 3.97 6.99 -2.29; Al 10.01 0.95 -2.29; Al 10.01 6.99 -2.29; Al 5.10 3.97 -2.29; Al 5.10 10.01 -2.29; Al 11.14 3.97 -2.29; Al 11.14 10.01 -2.29; Cu 3.02 3.02 -0.98; Cu 3.02 9.07 -0.98; Cu 9.07 3.02 -0.98; Cu 9.07 9.07 -0.98; Cu 0.00 0.00 -0.98; Cu 0.00 6.04 -0.98; Cu 6.05 0.00 -0.98; Cu 6.04 6.05 -0.98; Al 3.95 5.12 0.00; Al 3.95 11.16 0.00; Al 9.99 5.12 0.00; Al 9.99 11.16 0.00; Al 5.12 2.09 0.00; Al 5.12 8.14 0.00; Al 11.16 2.09 0.00; Al 11.16 8.14 0.00; Al 0.93 3.95 0.00; Al 0.92 9.99 0.00; Al 6.97 3.95 0.00; Al 6.97 9.99 0.00; Al 2.10 0.93 0.00; Al 2.10 6.97 0.00; Al 8.14 0.93 0.00; Al 8.14 6.97 0.00"}, "layers": [{"copies": 1, "per_nm²": 0.7, "each_further_copy_eV": {"rev-vdW-DF2": -0.91, "r²SCAN+rVV10": -1.02, "optB88-vdW": -0.91, "RPBE": -0.58, "range": "0.44 eV, 51% of their mean size (0.11 eV without RPBE)", "signs": "agree"}, "in_rev-vdW-DF2": {"copies_by_their_bonds": {"N to 1 Al": 1}, "bonds_to_the_slab_Å": {"N–Al": "2.08"}, "mean_bader_charge_e": -0.08, "work_function_eV": 3.5, "largest_move_of_a_slab_atom_Å": 0.21, "the_last_copy's_wavenumbers_cm-1": "85 111 128 304 590 596 1191 1566 1570 3240 3368 3416", "structure_Å": "N 7.75 1.32 2.20"}}, {"copies": 4, "per_nm²": 2.7, "each_further_copy_eV": {"rev-vdW-DF2": -0.83, "r²SCAN+rVV10": -0.91, "optB88-vdW": -0.83, "RPBE": -0.47, "range": "0.44 eV, 58% of their mean size (0.08 eV without RPBE)", "signs": "agree"}, "mean_of_all_copies_eV": {"rev-vdW-DF2": -0.85, "r²SCAN+rVV10": -0.94, "optB88-vdW": -0.85, "RPBE": -0.5}, "in_rev-vdW-DF2": {"copies_by_their_bonds": {"N to 1 Al": 4}, "bonds_to_the_slab_Å": {"N–Al": "2.07"}, "to_the_nearest_other_copy_Å": "6.04", "mean_bader_charge_e": -0.14, "work_function_eV": 2.48, "largest_move_of_a_slab_atom_Å": 0.18, "the_last_copy's_wavenumbers_cm-1": "87 126 135 304 595 599 1157 1549 1559 3200 3350 3407", "structure_Å": "N 7.73 1.33 2.16; N 7.73 7.37 2.16; N 1.69 7.38 2.16; N 1.69 1.33 2.16"}}, {"copies": 6, "per_nm²": 4.1, "each_further_copy_eV": {"rev-vdW-DF2": -0.54, "r²SCAN+rVV10": -0.54, "optB88-vdW": -0.56, "RPBE": -0.13, "range": "0.43 eV, 97% of their mean size (0.02 eV without RPBE)", "signs": "agree"}, "mean_of_all_copies_eV": {"rev-vdW-DF2": -0.75, "r²SCAN+rVV10": -0.8, "optB88-vdW": -0.75, "RPBE": -0.37}, "in_rev-vdW-DF2": {"copies_by_their_bonds": {"N to 1 Al": 6}, "bonds_to_the_slab_Å": {"N–Al": "2.08 to 2.10"}, "to_the_nearest_other_copy_Å": "3.86 to 4.44", "mean_bader_charge_e": -0.19, "work_function_eV": 2.33, "largest_move_of_a_slab_atom_Å": 0.28, "the_last_copy's_wavenumbers_cm-1": "101 147 182 287 576 582 1137 1537 1551 3138 3307 3375", "structure_Å": "N 1.67 1.46 2.15; N 4.37 10.79 2.16; N 7.75 7.24 2.15; N 1.70 7.24 2.15; N 10.42 10.79 2.16; N 7.71 1.45 2.15"}}, {"copies": 8, "per_nm²": 5.5, "each_further_copy_eV": {"rev-vdW-DF2": -0.49, "r²SCAN+rVV10": -0.48, "optB88-vdW": -0.49, "RPBE": -0.04, "range": "0.45 eV, 120% of their mean size (0.01 eV without RPBE)", "signs": "agree"}, "mean_of_all_copies_eV": {"rev-vdW-DF2": -0.68, "r²SCAN+rVV10": -0.72, "optB88-vdW": -0.69, "RPBE": -0.29}, "in_rev-vdW-DF2": {"copies_by_their_bonds": {"N to 1 Al": 8}, "bonds_to_the_slab_Å": {"N–Al": "2.10"}, "to_the_nearest_other_copy_Å": "3.72 to 3.73", "mean_bader_charge_e": -0.23, "work_function_eV": 2.29, "largest_move_of_a_slab_atom_Å": 0.12, "the_last_copy's_wavenumbers_cm-1": "95 151 185 281 558 576 1119 1520 1550 3108 3285 3353", "structure_Å": "N 1.70 1.31 2.14; N 7.75 1.31 2.15; N 1.70 7.36 2.14; N 10.38 4.72 2.15; N 7.75 7.36 2.15; N 10.38 10.77 2.15; N 4.34 10.77 2.15; N 4.33 4.72 2.14"}}, {"copies": 10, "per_nm²": 6.8, "each_further_copy_eV": {"rev-vdW-DF2": 0.05, "r²SCAN+rVV10": 0.05, "optB88-vdW": 0.03, "RPBE": 0.59, "range": "0.56 eV, 311% of their mean size (0.02 eV without RPBE)", "signs": "too near zero to tell"}, "mean_of_all_copies_eV": {"rev-vdW-DF2": -0.54, "r²SCAN+rVV10": -0.57, "optB88-vdW": -0.54, "RPBE": -0.11}, "in_rev-vdW-DF2": {"copies_by_their_bonds": {"N to 1 Al": 10}, "bonds_to_the_slab_Å": {"N–Al": "2.10 to 2.25"}, "to_the_nearest_other_copy_Å": "3.19 to 3.66", "mean_bader_charge_e": -0.24, "work_function_eV": 2.26, "largest_move_of_a_slab_atom_Å": 0.18, "the_last_copy's_wavenumbers_cm-1": "103 176 218 235 503 557 1133 1508 1565 3080 3287 3368", "structure_Å": "N 4.25 4.66 2.15; N 4.02 10.61 2.16; N 10.43 4.75 2.18; N 7.61 1.47 2.21; N 1.88 7.46 2.16; N 7.41 10.29 2.13; N 10.62 8.30 2.20; N 7.32 6.84 2.23; N 2.08 1.53 2.17; N 10.99 1.34 2.12"}}], "denser_layers": "With 11 copies PET-MAD's relaxations left no such layer: a copy rose out of contact with the slab (32 starts). DFT didn't try that count. So the last row is where the search ended, and a real layer may saturate before or after it.", "lower_structures": ["In rev-vdW-DF2, with 10 in the cell, a start in which a copy rose out of contact with the slab ended 0.35 eV a cell lower, so that layer is at best metastable."], "whether_the_methods_agree_on_further_copies": {"margin_eV": 0.05, "on_each_member's_sign": {"agree": 3, "disagree": 0, "too_close_to_tell": 2}, "on_each_pair's_order": {"agree": 10, "disagree": 0}}, "at_equilibrium": {"about": "Which of these counts, or none, has the lowest free energy under 10 Pa of NH3 as an ideal gas. Every copy is given the last one's harmonic vibrations, or the nearest row's where that copy isn't bound as most are, with modes under 50 cm⁻¹ raised to that. The entropy of their arrangement is left out, so it's rough, and it says nothing of how fast the layer forms, or of whether it reacts instead.", "°C": [200, 300, 400], "copies": {"rev-vdW-DF2": [0, 0, 0], "r²SCAN+rVV10": [0, 0, 0], "optB88-vdW": [0, 0, 0], "RPBE": [0, 0, 0]}, "the_next_lowest_in_rev-vdW-DF2": ["1, at +0.22 eV a cell", "1, at +0.44 eV a cell", "1, at +0.66 eV a cell"]}, "doubts": ["Some of these results are doubtful; see the notes after them."], "notes_on_the_results": {"doubts": ["The layer of 10 had the program's warning on its electronic state: density in vacuum."]}, "run_times": ["a search for a fragment's layers with the learned potential PET-MAD (136 atoms): 1,788 s on 16 vCPUs (AMD EPYC).", "anneals by molecular dynamics, and relaxations with a learned potential, and not DFT, 5 runs (92 to 128 atoms): 87 to 149 s each on one shared H100.", "relaxations with a learned potential, and not DFT, 5 runs (92 to 128 atoms): 1 to 4 s each on one shared H100.", "rev-vdW-DF2 relaxation of a slab in our DFT code, 20 runs (88 to 128 atoms): 45 to 342 s each on 16 vCPUs (AMD EPYC).", "rev-vdW-DF2 single point on a slab in our DFT code, with a search for lower electronic states, 7 runs (88 to 128 atoms): 23 to 384 s each on 16 vCPUs (AMD EPYC).", "r²SCAN+rVV10 single point on a slab in our DFT code, with a search for lower electronic states, 6 runs (88 to 128 atoms): 96 to 189 s each on 16 vCPUs (AMD EPYC).", "optB88-vdW single point on a slab in our DFT code, with a search for lower electronic states, 6 runs (88 to 128 atoms): 28 to 58 s each on 16 vCPUs (AMD EPYC).", "RPBE single point on a slab in our DFT code, with a search for lower electronic states, 6 runs (88 to 128 atoms): 28 to 47 s each on 16 vCPUs (AMD EPYC).", "rev-vdW-DF2 force constants of an adsorbate by finite differences in our DFT code, 5 runs (92 to 128 atoms): 540 to 1,020 s each on 16 vCPUs (AMD EPYC, Intel Xeon)."]}